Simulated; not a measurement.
{"formula": "SrLaSi4N7", "space_group": "P6_3mc", "property": "relaxed structure and formation energy", "method": {"name": "r²SCAN", "program": "dft", "known_error": "On compounds other than oxides and halides in our tests, it missed measured formation enthalpies by 0.06 eV per atom and volumes by 1.6% on average. Its competing phases and elements may have used any of our builds. Put on one zero, their energies agreed within 0.13 meV per atom in nine of ten, but about one magnetic run in fifty ended in another state."}, "notes": ["A learned potential took the relaxation's first steps, and DFT finished it. No distortion of lower symmetry was looked for, except any that an order of spins or orbitals brings, so the crystal may be unstable against one.", "The hull is built from a list of measured and predicted phases of these elements, in the same method. Most of those were relaxed by a learned potential and then loosely by DFT, which in a few left the potential's cell as it was.", "A label such as Si1 counts that element's sites, in the structure's order.", "Our list of phases has no other structure of this formula, so none was compared.", "The gap in r²SCAN is typically 20 to 30% too narrow, by our tests."], "values": {"formation_energy_eV_per_atom": -1.347, "energy_above_hull_meV_per_atom": 115, "cohesive_energy_eV_per_atom": 5.8, "band_gap_eV": 2.94, "gap_is_direct": false, "least_direct_gap_eV": 3.07, "density_g_per_cm3": 4.41, "volume_Å3_per_atom": 12.64, "magnetic_order": "none", "dimensions_of_bonding": 3, "is_polar": true, "nearest_neighbours_Å": {"Si–N": 1.7, "La–N": 2.43, "Sr–N": 2.92}, "neighbours": {"Sr": "12 N (3 at 2.92, 6 at 3.08 and 3 at 3.27 Å) [SrN₁₂ anticuboctahedron]", "La": "6 N at 2.43 Å [LaN₆ octahedron]", "Si1": "4 N (3 at 1.70 and 1 at 1.91 Å) [SiN₄ tetrahedron, uneven bonds]", "Si2": "4 N (1 at 1.70, 2 at 1.72 and 1 at 2.03 Å) [SiN₄ tetrahedron, uneven bonds, angles 105 to 111°]", "N1": "4 Si (1 at 1.91 and 3 at 2.03 Å)", "N2": "2 Si at 1.70 Å (121° apart), 1 La at 2.43 Å and 2 Sr at 3.08 Å", "N3": "2 Si at 1.72 Å (117° apart), 1 La at 2.43 Å and 2 Sr at 2.92 and 3.27 Å"}, "shortest_distances_of_other_pairs_Å": {"Si–Si": 2.93, "Sr–Si": 3.52, "La–Si": 3.53, "Sr–La": 3.65}, "lowest_mixture_of_other_formulas": [{"formula": "La3Si6N11", "space_group": "P4bm", "share_of_atoms": 0.513, "formation_energy_eV_per_atom": -1.529, "structure_is_from": "the Materials Project"}, {"formula": "Sr2Si5N8", "space_group": "Pmn2_1", "share_of_atoms": 0.385, "formation_energy_eV_per_atom": -1.392, "structure_is_from": "the Materials Project"}, {"formula": "SrSiN2", "space_group": "P2_1/c", "share_of_atoms": 0.103, "formation_energy_eV_per_atom": -1.391, "structure_is_from": "the Materials Project"}], "energy_above_that_mixture_meV_per_atom": 115}, "structure": {"cell": {"a": 6.14, "c": 10.067}, "sites": [["Sr", "2b", "1/3", "2/3", 0], ["La", "2b", "1/3", "2/3", 0.363], ["Si", "2a", 0, 0, 0.4424], ["Si", "6c", 0.1744, 0.8256, 0.671], ["N", "2a", 0, 0, 0.253], ["N", "6c", 0.1483, 0.8517, 0.5041], ["N", "6c", 0.4849, 0.5151, 0.717]], "relaxed_in": "r²SCAN", "before_relaxation": {"source": "a guess, made by putting other elements into another crystal's structure, and relaxing or resizing it with learned potentials", "space_group": "P6_3mc", "cell": {"a": 6.145, "c": 10.048}, "sites": [["Sr", "2b", "1/3", "2/3", 0], ["La", "2b", "1/3", "2/3", 0.3624], ["Si", "2a", 0, 0, 0.4407], ["Si", "6c", 0.1745, 0.8255, 0.67], ["N", "2a", 0, 0, 0.2518], ["N", "6c", 0.1479, 0.8521, 0.5029], ["N", "6c", 0.4849, 0.5151, 0.7166]]}}, "notes_on_the_results": {"notes": ["Through its 12 N, Sr shares faces with 4 La, edges with 12 Si, and corners with 12 Sr. Through its 6 N, La shares faces with 4 Sr, and corners with 12 Si. Through its 4 N, each Si shares edges with 3 Sr, and corners with 3 La and 6 Si (Si–N–Si 105 to 121°).", "The formation energy is relative to fcc Sr (ferromagnetic in r²SCAN, unlike the real metal; the moments lower that metal by about 8 meV per Sr atom), double hcp La, diamond Si and N₂ molecules.", "The relaxed crystal is itself among the listed phases, one built by analogy with a form of SrYSi₄N₇.", "No moments survive from a start with parallel spins.", "The band gap is indirect, from M to Γ. The least direct gap lies at Γ."]}, "run_times": {"relaxation_and_ground_state": ["The learned potential PET-MAD, first guess at the structure, which DFT may not use (26 atoms): 13 s on 4 vCPUs (AMD EPYC).", "r²SCAN single point, 2 runs (26 atoms): 22 s (144 k-points) and 24 s (48 k-points, spin-polarised) on 4 vCPUs (AMD EPYC).", "r²SCAN relaxation (26 atoms, 48 k-points, 6 steps): 12 s on 16 vCPUs (AMD EPYC).", "r²SCAN single point with band energies (26 atoms, 48 k-points, bands at 39 k-points): 12 s on 16 vCPUs (AMD EPYC).", "r²SCAN single point with band energies (26 atoms, 48 k-points, bands at 18 k-points): 25 s on 4 vCPUs (AMD EPYC).", "Together these used 12 vCPU-minutes."]}}